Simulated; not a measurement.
{"formula": "Sr3FeN3", "space_group": "Cmcm", "property": "magnetic ground state among collinear orders", "method": {"name": "r²SCAN", "program": "dft", "known_error": "On insulators without a U in our tests, it told rightly whether a magnet has a net moment or is an antiferromagnet in 124 of 135, missed measured ordered moments by 0.4 μB on average, and gave an order to 9 of 22 that really have none. Its competing phases and elements may have used any of our builds. Put on one zero, their energies agreed within 0.13 meV per atom in nine of ten, but about one magnetic run in fifty ended in another state."}, "notes": ["The moments are spins alone, and a site's is that within a sphere whose radius is about 0.4 of its atom's shortest bond.", "A label such as N1 counts that element's sites, in the structure's order."], "caution": "Some of these results are doubtful; see the notes after them.", "structure": {"cell": {"a": 8.924, "b": 10.508, "c": 5.365}, "sites": [["Sr", "4c", 0, 0.1089, 0.25], ["Sr", "8g", 0.2132, 0.3797, 0.25], ["Fe", "4c", 0, 0.6999, 0.25], ["N", "4c", 0, 0.8727, 0.25], ["N", "8g", 0.1887, 0.6365, 0.25]], "relaxed_in": "r²SCAN", "starting_structure": "a guess, made by putting other elements into a known structure and scaling its cell"}, "values": {"magnetic_order": "antiferromagnetic", "kind_of_order_is_decided_in_this_method": true, "net_moment_μB_per_formula_unit": 0.0, "site_moments_μB": {"Fe": [2.18, -2.18], "N1": [0.04, -0.04], "N2": [0.11, -0.11]}, "list_of_orders": [{"order": "the ground state's order (spins opposed in half of the Fe–Fe pairs at 4.98 Å, half at 5.31 Å, half at 6.85 Å and none at 6.89 Å)", "energy_meV_per_magnetic_atom": -2.3}, {"order": "spins opposed in all of the Fe–Fe pairs at 4.98 Å, none at 5.31 Å, all at 6.85 Å and all at 6.89 Å", "energy_meV_per_magnetic_atom": -2.2}, {"order": "spins opposed in half of the Fe–Fe pairs at 4.98 Å, half at 5.31 Å, half at 6.85 Å and half at 6.89 Å", "energy_meV_per_magnetic_atom": -1.4}, {"order": "parallel spins", "energy_meV_per_magnetic_atom": 0}]}, "ground_state": {"method": "r²SCAN", "program": "dft", "energy_above_hull_meV_per_atom": 55}, "notes_on_the_results": {"notes": ["By their coarse meshes of k-points, the list's energies can be several meV off.", "The crystal lies 55 meV per atom above another structure of this formula, one from the Materials Project in space group P6_3/m.", "Spins are opposed in half of the Fe–Fe pairs at 4.98 Å and in half at 5.31 Å. The spins form (001) layers 2.7 Å apart, two up and two down.", "This is the lowest state found from 15 collinear starts. The list's distances and energies, per Fe, are from rougher runs with fewer k-points, on the structure relaxed from parallel spins. With the full k-points, and relaxed only where that promised a gain, this state lies 2.3 meV per Fe below parallel spins. Relaxing this order promised next to no gain, so its structure is the one to which the parallel start relaxed. The list leaves out further states, from +0.9 up.", "Without a U, the gap in r²SCAN of a compound with moments on an open d shell can be several times too narrow."]}}